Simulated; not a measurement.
{"formula": "KLiMn(CO3)(PO4)", "space_group": "P2_1", "property": "relaxed structure and formation energy", "method": {"name": "r²SCAN+U (U = 1.7 eV on Mn)", "program": "dft", "known_error": "On oxides and halides with a U in our tests, it missed measured formation enthalpies by 0.03 eV per atom and volumes by 1% on average. Its competing phases and elements may have used any of our builds. Put on one zero, their energies agreed within 0.13 meV per atom in nine of ten, but about one magnetic run in fifty ended in another state."}, "notes": ["A learned potential took the relaxation's first steps, and DFT finished it. No distortion of lower symmetry was looked for, except any that an order of spins or orbitals brings, so the crystal may be unstable against one.", "The hull is built from a list of measured and predicted phases of these elements, in the same method. Most of those were relaxed by a learned potential and then loosely by DFT, which in a few left the potential's cell as it was.", "The energies of the metals with a U, and of O₂, F₂ and Cl₂, each have a shift that is fitted to measured formation enthalpies.", "A label such as O1 counts that element's sites, in the structure's order.", "Our list of phases has no other structure of this formula, so none was compared.", "Its gap is called direct or indirect in the zone of the magnetic cell, which is twice as large as the crystal's primitive cell and folds its bands.", "In our tests on oxides, the gap in r²SCAN with a U missed measured ones by 0.5 eV on average, and was about as often too wide as too narrow.", "r²SCAN+U can choose the wrong magnetic order, or give one to a crystal that really has none."], "caution": "Some of these results are doubtful; see the notes after them.", "structure": {"cell": {"a": 5.064, "b": 6.146, "c": 10.355, "beta": 91.43}, "sites": [["K", "2a", 0.1984, 0, 0.2289], ["Li", "2a", 0.179, 0.5337, 0.0709], ["Mn", "2a", 0.2276, 0.0909, 0.632], ["C", "2a", 0.2641, 0.1768, 0.9031], ["P", "2a", 0.3183, 0.5956, 0.5589], ["O", "2a", 0.1065, 0.1012, 0.8097], ["O", "2a", 0.1427, 0.2399, 0.0039], ["O", "2a", 0.1645, 0.6006, 0.4323], ["O", "2a", 0.2601, 0.399, 0.6475], ["O", "2a", 0.26, 0.7865, 0.6513], ["O", "2a", 0.381, 0.0931, 0.4671], ["O", "2a", 0.4903, 0.6837, 0.1102]], "relaxed_in": "r²SCAN+U (U = 1.7 eV on Mn)", "before_relaxation": {"source": "a calculated one from the Alexandria database", "space_group": "P2_1", "cell": {"a": 5.175, "b": 6.233, "c": 10.496, "beta": 91.08}, "sites": [["K", "2a", 0.2067, 0, 0.2323], ["Li", "2a", 0.1798, 0.5303, 0.0717], ["Mn", "2a", 0.2269, 0.0994, 0.6312], ["C", "2a", 0.2654, 0.175, 0.9034], ["P", "2a", 0.3139, 0.6044, 0.5589], ["O", "2a", 0.1041, 0.11, 0.8103], ["O", "2a", 0.1507, 0.2321, 0.0069], ["O", "2a", 0.1602, 0.6095, 0.434], ["O", "2a", 0.2567, 0.4092, 0.6478], ["O", "2a", 0.2572, 0.794, 0.6515], ["O", "2a", 0.3894, 0.1018, 0.4677], ["O", "2a", 0.4923, 0.678, 0.1128]]}}, "values": {"formation_energy_eV_per_atom": -2.21, "energy_above_hull_meV_per_atom": 14, "band_gap_eV": 2.03, "gap_is_direct": false, "least_direct_gap_eV": 2.16, "density_g_per_cm3": 2.64, "volume_Å3_per_atom": 13.42, "magnetic_order": "antiferromagnetic", "kind_of_order_is_decided_in_this_method": true, "net_moment_μB_per_formula_unit": 0.0, "dimensions_of_bonding": 3, "is_polar": true, "nearest_neighbours_Å": {"C–O": 1.26, "P–O": 1.51, "Li–O": 1.86, "Mn–O": 1.89, "K–O": 2.67}, "neighbours": {"K": "10 O at 2.67 to 3.46 Å and 1 Li at 3.30 Å [3 more O at 4.02 to 4.05 Å]", "Li": "4 O at 1.86 to 2.19 Å [LiO₄, with angles of 63 to 128°]", "Mn": "5 O at 1.89 to 2.08 Å [MnO₅ square pyramid]", "C": "3 O (1 at 1.26, 1 at 1.28 and 1 at 1.32 Å)", "P": "4 O (1 at 1.51 and 3 at 1.55 Å)", "O1": "1 C at 1.32 Å, 1 Mn at 1.95 Å, 1 Li at 1.97 Å and 1 K at 2.92 Å", "O2": "1 C at 1.28 Å, 2 Li at 1.94 and 2.19 Å and 1 K at 2.77 Å", "O3": "1 P at 1.51 Å, 1 Mn at 2.08 Å (P–O–Mn 138°) and 1 K at 3.24 Å", "O4": "1 P at 1.55 Å, 1 Mn at 1.91 Å (P–O–Mn 138°) and 2 K at 2.75 and 3.06 Å", "O5": "1 P at 1.55 Å, 1 Mn at 1.89 Å (P–O–Mn 135°) and 2 K at 3.19 and 3.46 Å", "O6": "1 P at 1.55 Å, 1 Mn at 1.89 Å (P–O–Mn 126°) and 1 K at 2.67 Å", "O7": "1 C at 1.26 Å, 1 Li at 1.86 Å and 1 K at 2.75 Å"}, "shortest_distances_of_other_pairs_Å": {"Li–C": 2.43, "K–P": 3.3, "K–C": 3.34, "K–Mn": 3.63, "Li–Mn": 3.76, "Li–Li": 3.84}, "lowest_mixture_of_other_formulas": [{"formula": "KMn(CO3)2", "space_group": "P-1", "share_of_atoms": 0.417, "formation_energy_eV_per_atom": -1.82, "structure_is_by_analogy": true}, {"formula": "Li3PO4", "space_group": "Pmn2_1", "share_of_atoms": 0.222, "formation_energy_eV_per_atom": -2.662, "structure_is_from": "the Materials Project"}, {"formula": "KMnP2O7", "space_group": "P2_1/c", "share_of_atoms": 0.178, "formation_energy_eV_per_atom": -2.454, "structure_is_by_analogy": true}, {"formula": "K2MnP2O7", "space_group": "P2_1/c", "share_of_atoms": 0.139, "formation_energy_eV_per_atom": -2.533, "structure_is_from": "the Materials Project"}, {"formula": "KMn6O12", "space_group": "C2/m", "share_of_atoms": 0.044, "formation_energy_eV_per_atom": -1.947, "structure_is_from": "the Materials Project"}], "energy_above_that_mixture_meV_per_atom": 14}, "notes_on_the_results": {"notes": ["Through its 4 O, Li shares an edge with 1 C, and corners with 2 Li (Li–O–Li 137°), 1 Mn and 2 C. Through its 5 O, Mn shares corners with 1 Li, 1 C and 4 P. Through its 3 O, C shares an edge with 1 Li, and corners with 2 Li and 1 Mn. Through its 4 O, P shares corners with 4 Mn. That count leaves out K.", "The formation energy is relative to bcc K, bcc Li, Mn's fitted energy, graphite, black P (measured enthalpies usually start from red P or else from white P, which lies higher) and O₂'s fitted energy.", "Occupations of the d shells' natural orbitals, out of 1 for each spin, with U = 1.7 eV on Mn: Mn, majority 1.00, 0.99 × 2, 0.98, 0.43 and minority 0.24, 0.12, 0.09, 0.07, 0.05.", "The electrons with a U may settle in several states, and this is the lowest that a search found in this cell."]}, "run_times": {"relaxation_and_ground_state": ["The learned potential PET-OMat, first guess at the structure, which DFT may not use (24 atoms): 19 s on 4 vCPUs (AMD EPYC).", "r²SCAN+U single point, 15 runs (spin-polarised): from 9 s (24 atoms, 24 k-points, light settings) to 31 s (48 atoms, 60 k-points) on 16 vCPUs, summing to 3.8 min.", "r²SCAN+U single point, 4 runs (24 atoms, 24 k-points, spin-polarised, light settings): 28 to 48 s each on 4 vCPUs (Intel Xeon), summing to 2.5 min.", "r²SCAN+U search for the lowest filling of the orbitals, 2 runs (spin-polarised, light settings): 29 s (24 atoms, 8 k-points) and 43 s (48 atoms, 4 k-points) on 4 vCPUs (AMD EPYC).", "r²SCAN+U relaxation (24 atoms, 36 k-points, spin-polarised, 7 steps): 23 s on 16 vCPUs (AMD EPYC).", "r²SCAN+U single point with band energies, 2 runs (48 atoms, 60 k-points, spin-polarised): 71 s (bands at 46 k-points) and 1.7 min (bands at 38 k-points) on 16 vCPUs (AMD EPYC).", "Together these used 2.2 vCPU-hours."]}}